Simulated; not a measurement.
{"material": "amorphous SiO₂/largely crystalline HfO₂ with an oxide layer of 75% Sr and 25% Y", "family": "dipole layers between amorphous silica and largely crystalline hafnia", "design": {"dopant": "Y", "codopant": "Sr", "share": 75}, "added_cations_1e14_per_cm2": {"Sr": 5.44, "Y": 1.81}, "method": "Learned potentials made this structure. NEP89 quenched the two films, and PET-MAD relaxed them, and then, with every mass set to 25 u, melted the middle of the stack at 5000 K, held it at 3200 K for 4.5 ps, cooled it to 1400 K in 9 ps and then to 100 K, and relaxed it. r²SCAN at 500 eV (PAW, Γ point, dipole correction) then relaxed it for up to 12 steps, towards 0.12 eV/Å. Atoms tagged 0 stayed where the potentials put them, and those tagged 2 moved as one body. The undoped stacks' and crystalline oxides' values were calculated beforehand in the DFT code, with the same PAW files. A threshold shift is the vacuum step of a blank, which is the same stack with a layer of HfO₂, less this stack's.", "check_against_measurements": "This method missed its check: for six elements, differences between mean shifts were 0.32 V off, where 0.25 was allowed and predicting no change gives 0.44. That supports a large change's direction, and not its size. The other quantities are unchecked. Measured with Sr alone, in other stacks: the most negative of five caps of unknown dose (Kirsch et al., Applied Physics Letters, 2008), whose shifts were 0.25 to 0.6 V in size (Sivasubramani et al., VLSI Symposium 2007). Measured with Y alone, in other stacks: −0.14 V for 0.1 nm of its oxide, and −0.22 V for 0.7 nm (Zheng et al., IEEE Transactions on Electron Devices, 2022).", "limits": "There is no silicon channel, gate metal or fixed charge, and the layer was put at the interface by hand. The potentials have no explicit long-range electrostatics. PET-MAD's energies favour large dipoles more than r²SCAN's do, so it probably exaggerates differences between layers. The slab's free faces can set its gap. The melt's height is fixed by an assumed volume for each oxide, which the added thickness mostly repeats.", "note": "This is one small glass. Its step scatters from glass to glass by 0.6 to 1.2 V, depending on the layer, so only the mean of many is a prediction. A state's shares are as the DFT code divides it among the atoms, and another division would give other shares.", "zero_of_the_shifts": "The blank only adds HfO₂ to HfO₂, which should shift nothing, yet its vacuum step lies 0.26 ± 0.05 V from that of the stack with no layer, for an unknown cause. So the zero of these shifts is unsure by about that much, and those from the blank were mostly more negative than the measured ones.", "threshold_shift_of_all_cells_V": {"mean": -1.021, "standard_error": 0.069, "cells": 126, "mean_from_the_stack_with_no_layer": -0.76}, "r2SCAN": {"vacuum_step_hafnia_less_silica_eV": 0.066, "slab_gap_eV": 3.728, "highest_filled_state_shares": {"Si": 0.0, "O": 0.95, "Hf": 0.04, "Sr": 0.01, "Y": 0.0}, "lowest_empty_state_shares": {"Si": 0.21, "O": 0.67, "Hf": 0.01, "Sr": 0.09, "Y": 0.01}, "threshold_shift_V": -1.333, "largest_force_left_eV_per_angstrom": 0.109, "dopants": {"Sr": {"effective_coordination_number": 5.1, "oxygen_bond_angstrom": 2.508, "share_of_its_oxygens_on_Si": 0.35, "share_of_its_oxygens_on_Hf": 0.65}, "Y": {"effective_coordination_number": 5.34, "oxygen_bond_angstrom": 2.28, "share_of_its_oxygens_on_Si": 0.4, "share_of_its_oxygens_on_Hf": 0.6}}, "Si_O_Si_bridges": 45, "oxygens_on_one_Si": 6, "O_O_bonds": 0}, "structure_from_the_learned_potentials": {"cell_angstrom": [10.5, 10.5, 29.0], "elements": "Si O Si O O O O O O Si O O Si O O O Si O O O Si O O O Si O O O O O Si O Si Si Si Si Si Si O O O O O Si Si O O O Si O O Si O Si Si O O Si O Si O O O O Si O O O O O Si O O O O Hf O O O O Hf O O Hf O Hf Hf O O O O O Hf O Hf O Hf O Hf Hf Hf O Hf O Hf O Hf O Hf O O Hf O O Hf O Hf O O O O O O Hf Hf Hf Hf O O O O Hf O O O O O O O O O Hf O O O O O Sr O Sr O O Sr O Sr Sr Y Y Sr O O", "tags": "11010110011110111000000011111010111100011100100100101001100110111001000112222112122212121111211211121212221122211211221112111221122222221111221211111111111111111", "positions_angstrom": [[9.595, 4.663, 13.116], [8.094, 2.329, 10.294], [9.562, 9.841, 6.498], [3.287, 6.386, 12.168], [8.583, 8.67, 5.89], [0.041, 4.193, 11.836], [0.97, 1.603, 11.973], [3.155, 3.699, 8.053], [9.185, 4.072, 5.793], [3.567, 4.872, 12.798], [4.094, 1.674, 11.968], [10.322, 9.518, 11.876], [7.777, 8.34, 9.67], [2.905, 9.26, 7.786], [3.352, 0.04, 10.249], [5.644, 3.023, 10.071], [2.696, 9.369, 9.373], [1.441, 1.63, 7.489], [7.373, 2.01, 5.972], [2.531, 6.176, 7.503], [7.741, 3.559, 6.424], [5.068, 5.57, 7.783], [2.299, 7.861, 5.562], [6.284, 1.317, 8.244], [10.42, 0.525, 12.606], [1.394, 3.018, 9.842], [9.355, 7.976, 9.886], [4.955, 4.184, 12.322], [7.441, 9.033, 13.07], [8.574, 0.166, 7.515], [6.728, 9.102, 11.642], [7.752, 3.458, 8.08], [3.837, 0.057, 11.826], [6.928, 2.534, 9.162], [5.254, 2.739, 11.641], [8.031, 2.464, 11.908], [7.122, 0.737, 6.988], [2.515, 6.272, 5.885], [0.587, 4.054, 7.508], [0.044, 0.123, 14.141], [6.53, 2.051, 12.385], [3.378, 8.037, 10.02], [2.121, 0.061, 5.584], [1.067, 1.28, 5.92], [2.674, 6.788, 10.722], [4.037, 5.784, 5.408], [10.129, 0.573, 5.585], [1.098, 9.401, 9.63], [3.575, 5.255, 8.337], [0.416, 9.106, 7.01], [9.495, 6.227, 13.531], [7.108, 8.424, 6.589], [1.119, 7.228, 11.044], [5.492, 5.781, 6.222], [1.964, 9.177, 6.46], [7.521, 9.833, 10.361], [5.284, 9.766, 11.931], [1.657, 3.068, 8.225], [7.347, 8.009, 8.148], [1.212, 3.144, 11.451], [3.136, 5.49, 9.875], [6.373, 9.893, 6.429], [3.574, 5.263, 14.343], [2.436, 3.813, 12.309], [0.182, 8.529, 10.614], [0.985, 2.749, 5.211], [1.237, 5.369, 5.337], [8.993, 1.351, 12.572], [6.233, 7.219, 5.956], [6.572, 4.59, 5.896], [0.334, 4.105, 5.908], [6.788, 7.646, 10.807], [9.704, 9.243, 17.883], [2.352, 8.116, 21.969], [0.589, 3.183, 23.784], [4.101, 7.002, 22.256], [5.847, 5.596, 21.77], [0.558, 1.483, 20.082], [4.196, 9.488, 19.497], [7.605, 0.376, 23.721], [5.901, 0.194, 19.525], [4.097, 3.187, 23.782], [0.596, 0.374, 23.727], [4.095, 1.751, 22.257], [0.677, 2.193, 16.389], [0.601, 7.0, 22.262], [9.169, 5.661, 19.633], [7.593, 3.185, 23.78], [4.378, 4.416, 19.421], [7.323, 4.448, 19.463], [2.2, 9.179, 17.883], [7.621, 9.53, 19.406], [9.344, 4.335, 23.357], [2.398, 1.302, 18.158], [5.837, 5.853, 19.656], [2.34, 0.339, 21.772], [9.452, 10.433, 19.617], [5.626, 6.719, 17.844], [7.688, 2.791, 18.436], [2.343, 4.334, 23.357], [2.344, 10.404, 19.656], [5.845, 2.867, 21.962], [0.676, 7.719, 17.528], [4.094, 5.626, 23.723], [0.591, 1.749, 22.255], [4.108, 8.434, 23.784], [7.816, 8.581, 17.421], [0.611, 6.388, 19.926], [5.846, 4.336, 23.351], [7.601, 8.435, 23.782], [5.852, 8.119, 21.96], [4.138, 8.248, 17.783], [9.642, 4.004, 18.53], [9.344, 5.595, 21.776], [2.528, 5.606, 19.582], [2.647, 6.705, 17.938], [9.354, 9.587, 23.353], [9.355, 8.117, 21.969], [2.015, 3.886, 18.619], [4.108, 1.461, 20.15], [7.58, 1.53, 20.145], [0.606, 8.432, 23.789], [7.835, 7.201, 15.771], [3.92, 2.719, 18.426], [0.547, 2.505, 18.324], [7.596, 1.751, 22.251], [5.854, 9.584, 23.352], [7.575, 6.85, 20.189], [8.048, 9.812, 15.8], [5.849, 0.342, 21.77], [7.592, 5.628, 23.729], [7.601, 7.002, 22.256], [4.098, 0.376, 23.726], [2.342, 2.863, 21.972], [9.35, 0.342, 21.766], [2.338, 5.591, 21.774], [0.638, 9.419, 20.013], [9.201, 1.422, 18.099], [4.09, 6.858, 20.17], [5.891, 9.465, 17.544], [0.595, 5.624, 23.734], [2.353, 9.585, 23.358], [5.86, 1.806, 18.204], [9.343, 2.869, 21.964], [9.098, 6.803, 18.001], [9.98, 3.909, 14.504], [4.06, 3.356, 16.594], [5.542, 5.048, 15.947], [0.579, 5.964, 16.492], [1.909, 4.172, 15.748], [3.951, 8.527, 15.804], [0.611, 8.422, 15.642], [1.848, 0.106, 15.886], [8.197, 3.945, 12.56], [9.055, 1.678, 15.424], [2.446, 7.714, 14.157], [9.087, 5.383, 16.114], [9.158, 8.439, 14.373], [5.813, 9.703, 14.877], [7.615, 3.654, 16.566], [2.976, 9.93, 13.015]]}, "structure_after_r2SCAN": {"cell_angstrom": [10.5, 10.5, 29.0], "elements": "Si O Si O O O O O O Si O O Si O O O Si O O O Si O O O Si O O O O O Si O Si Si Si Si Si Si O O O O O Si Si O O O Si O O Si O Si Si O O Si O Si O O O O Si O O O O O Si O O O O Hf O O O O Hf O O Hf O Hf Hf O O O O O Hf O Hf O Hf O Hf Hf Hf O Hf O Hf O Hf O Hf O O Hf O O Hf O Hf O O O O O O Hf Hf Hf Hf O O O O Hf O O O O O O O O O Hf O O O O O Sr O Sr O O Sr O Sr Sr Y Y Sr O O", "tags": "11010110011110111000000011111010111100011100100100101001100110111001000112222112122212121111211211121212221122211211221112111221122222221111221211111111111111111", "positions_angstrom": [[9.601, 4.556, 12.964], [8.112, 2.215, 10.238], [9.562, 9.841, 6.498], [3.332, 6.325, 12.147], [8.583, 8.67, 5.89], [0.044, 4.125, 11.679], [0.986, 1.54, 11.952], [3.155, 3.699, 8.053], [9.185, 4.072, 5.793], [3.608, 4.813, 12.775], [4.078, 1.646, 11.925], [10.305, 9.455, 11.782], [7.776, 8.279, 9.681], [2.905, 9.26, 7.786], [3.271, 0.04, 10.218], [5.671, 3.009, 10.058], [2.67, 9.332, 9.368], [1.441, 1.63, 7.489], [7.373, 2.01, 5.972], [2.531, 6.176, 7.503], [7.741, 3.559, 6.424], [5.068, 5.57, 7.783], [2.299, 7.861, 5.562], [6.284, 1.317, 8.244], [10.437, 0.429, 12.544], [1.453, 2.956, 9.828], [9.34, 7.854, 9.869], [4.974, 4.124, 12.274], [7.373, 9.036, 13.047], [8.574, 0.166, 7.515], [6.692, 9.079, 11.612], [7.752, 3.458, 8.08], [3.8, 0.028, 11.783], [6.943, 2.515, 9.154], [5.27, 2.674, 11.614], [8.038, 2.354, 11.851], [7.122, 0.737, 6.988], [2.515, 6.272, 5.885], [0.587, 4.054, 7.508], [0.054, -0.022, 14.056], [6.537, 1.956, 12.34], [3.377, 8.015, 10.019], [2.121, 0.061, 5.584], [1.067, 1.28, 5.92], [2.692, 6.758, 10.727], [4.037, 5.784, 5.408], [10.129, 0.573, 5.585], [1.07, 9.289, 9.564], [3.575, 5.255, 8.337], [0.416, 9.106, 7.01], [9.504, 6.102, 13.389], [7.108, 8.424, 6.589], [1.132, 7.161, 11.036], [5.492, 5.781, 6.222], [1.964, 9.177, 6.46], [7.547, 9.778, 10.345], [5.243, 9.752, 11.79], [1.657, 3.068, 8.225], [7.347, 8.009, 8.148], [1.239, 3.075, 11.429], [3.142, 5.47, 9.867], [6.373, 9.893, 6.429], [3.641, 5.189, 14.321], [2.417, 3.774, 12.352], [0.172, 8.429, 10.572], [0.985, 2.749, 5.211], [1.237, 5.369, 5.337], [9.007, 1.252, 12.512], [6.233, 7.219, 5.956], [6.572, 4.59, 5.896], [0.334, 4.105, 5.908], [6.76, 7.607, 10.792], [9.701, 8.912, 17.735], [2.446, 7.858, 21.726], [0.683, 2.924, 23.541], [4.195, 6.744, 22.013], [5.94, 5.338, 21.527], [0.649, 1.198, 19.854], [4.231, 9.261, 19.337], [7.699, 0.118, 23.478], [5.953, -0.027, 19.3], [4.191, 2.928, 23.539], [0.689, 0.115, 23.484], [4.188, 1.493, 22.014], [0.721, 1.973, 16.178], [0.695, 6.741, 22.019], [9.272, 5.387, 19.407], [7.686, 2.927, 23.537], [4.603, 4.267, 18.72], [7.439, 4.206, 19.287], [2.215, 8.861, 17.753], [7.642, 9.273, 19.246], [9.437, 4.077, 23.114], [2.438, 0.999, 17.925], [5.974, 5.64, 19.421], [2.433, 0.081, 21.529], [9.481, 10.157, 19.399], [5.9, 6.701, 17.68], [7.78, 2.551, 18.248], [2.437, 4.076, 23.114], [2.341, 10.133, 19.462], [5.938, 2.609, 21.719], [0.684, 7.446, 17.359], [4.187, 5.368, 23.48], [0.685, 1.491, 22.012], [4.201, 8.176, 23.541], [7.77, 8.278, 17.283], [0.746, 6.136, 19.567], [5.94, 4.078, 23.108], [7.694, 8.177, 23.539], [5.945, 7.861, 21.718], [4.2, 8.076, 17.63], [9.736, 3.733, 18.315], [9.438, 5.337, 21.533], [2.649, 5.363, 19.253], [2.845, 6.413, 17.598], [9.448, 9.329, 23.11], [9.448, 7.859, 21.726], [2.143, 3.579, 18.455], [4.21, 1.276, 19.891], [7.662, 1.279, 19.909], [0.699, 8.174, 23.546], [7.914, 6.99, 15.598], [3.981, 2.415, 18.121], [0.63, 2.239, 18.111], [7.69, 1.493, 22.008], [5.948, 9.326, 23.109], [7.701, 6.611, 19.954], [8.038, 9.605, 15.732], [5.942, 0.084, 21.527], [7.686, 5.37, 23.486], [7.694, 6.744, 22.013], [4.191, 0.118, 23.482], [2.436, 2.605, 21.729], [9.443, 0.084, 21.523], [2.431, 5.333, 21.531], [0.662, 9.142, 19.843], [9.284, 1.163, 17.883], [4.192, 6.567, 19.916], [5.908, 9.343, 17.406], [0.689, 5.366, 23.491], [2.446, 9.326, 23.114], [5.96, 1.589, 17.951], [9.437, 2.611, 21.721], [9.138, 6.504, 17.787], [10.02, 3.738, 14.303], [4.022, 2.812, 16.208], [5.466, 4.735, 16.0], [0.649, 5.69, 16.31], [1.889, 3.878, 15.412], [3.988, 8.541, 15.689], [0.608, 8.204, 15.491], [1.924, -0.109, 15.705], [8.195, 3.855, 12.431], [9.074, 1.47, 15.307], [2.512, 7.546, 14.166], [9.119, 5.169, 15.919], [9.127, 8.29, 14.28], [5.807, 9.89, 14.92], [7.65, 3.436, 16.384], [2.941, 9.885, 12.959]]}, "run_times": ["melt and quench of 2 cells with the learned potential PET-MAD, 64 runs (161 atoms): 2,506 to 7,075 s each on 4 vCPUs (AMD EPYC, Intel Xeon).", "r²SCAN relaxation, 128 runs (161 atoms): 135 to 1,122 s each on 16 vCPUs (AMD EPYC, Intel Xeon).", "HSE06 single point, 4 runs (161 atoms): 545 to 1,214 s each on 16 vCPUs (AMD EPYC, Intel Xeon)."]}